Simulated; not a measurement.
{"formula": "Ta14WMo", "space_group": "P4/mmm", "property": "orbital make-up of the electronic states", "method": {"name": "r²SCAN, with Löwdin's projections of the states", "program": "our DFT code", "known_error": "In our tests on 61 crystals, our DFT code and VASP agreed within 0.05 eV on a centre and 1 point on a share nine times in ten, but another choice of orbitals often changes a share by 10 to 60% of itself, and typically moves a centre by 0.1 eV, or by 0.3 for an early metal's d and 0.7 for a metal's p."}, "notes": ["Our DFT code projects the states on free atoms' orbitals, made orthogonal by Löwdin's method, and our own script averages over energy, so counts and shares are approximate.", "A shell's centre is the mean energy of the middle 80% of its filled states, over all its element's atoms, and its marks are the means around their 10% and 90% points. Its count includes its share of the bonds, so a formally empty shell has one too.", "Energies are from the Fermi level, and states are counted down to −17 eV. A shell may have gaps between its marks, so its centre is a mean and needn't be a level. Weight in a distant band can pull a mark far out, and the centre too.", "Densities of states are of both spins, and are converged to about 5%, except beside narrow peaks and in dips. Those at the Fermi level are averaged over about 0.1 eV, so beside a steep edge they take in its tail.", "The rest of the states lies in shells that aren't named, such as most elements' outer s, or in no orbital, as between the atoms. Most metals' empty p shells aren't projected on, so their neighbours' counts and shares take in part of that weight.", "These states are calculated without spin–orbit coupling, which would split Ta 5d and W 5d."], "structure": {"cell": {"a": 6.562, "c": 6.579}, "sites": [["Ta", "1a", 0, 0, 0], ["Ta", "1c", 0.5, 0.5, 0], ["Ta", "2e", 0, 0.5, 0.5], ["Ta", "2f", 0, 0.5, 0], ["Ta", "8r", 0.2504, 0.2504, 0.2556], ["W", "1b", 0, 0, 0.5], ["Mo", "1d", 0.5, 0.5, 0.5]], "relaxed_in": "r²SCAN", "starting_structure": "a calculated one from the Alexandria database"}, "values": {"filled_shells": {"Ta 5d": {"electrons_per_atom": 4.0, "centre_eV": -1.78, "lower_mark_eV": -3.9, "upper_mark_eV": -0.3}, "W 5d": {"electrons_per_atom": 5.0, "centre_eV": -1.97, "lower_mark_eV": -3.9, "upper_mark_eV": -0.5}, "Mo 4d": {"electrons_per_atom": 5.3, "centre_eV": -1.92, "lower_mark_eV": -3.8, "upper_mark_eV": -0.5}}, "states_at_the_fermi_level_per_eV_per_atom": 1.13, "mean_states_per_eV_per_atom_in_ranges_from_the_fermi_level": {"−1.5 to 0 eV": 1.41, "−0.3 to 0 eV": 1.41, "0 to 0.3 eV": 0.99, "0 to 1.5 eV": 0.54}, "shares_at_the_fermi_level_percent": {"Ta 5d": 76, "Mo 4d": 4, "W 5d": 4, "the rest": 15}, "states_at_the_fermi_level_per_eV_per_atom_of_its_element": {"Ta 5d": 0.98, "W 5d": 0.75, "Mo 4d": 0.77}}, "ground_state": {"method": "r²SCAN", "program": "our DFT code", "energy_above_hull_meV_per_atom": 24, "magnetic_order": "none"}, "notes_on_the_results": {"notes": ["Within 1.5 eV of the Fermi level the density of states, per eV and atom and averaged over about 0.1 eV, is highest (1.66) at the lower end of that range. Within 1.5 eV of the Fermi level it is lowest (0.27) at +1.05 eV."]}, "run_times": {"this_property": ["Our DFT code, r²SCAN single point with density of states (16 atoms, 6×6×6 k-mesh, 10×10×10 k-mesh for the density of states): 38 s on 16 vCPUs (AMD EPYC)."]}}